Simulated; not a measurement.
{"formula": "ScIn3S6", "space_group": "R3", "property": "large polarons", "method": {"name": "r²SCAN, by Fröhlich's model and Feynman's solution of it, from the band masses, the Born charges and the vibrations at Γ", "program": "dft", "known_error": "In our tests on six simple semiconductors and halides, the electrons' coupling lay within 20% of the value that follows from measurements in five (listed by Devreese, arXiv:cond-mat/0004497) and was half of it in CuCl (whose measured phonon we took from memory), and holes, edges of d or f bands and compounds of Pb, Bi or Po weren't tested."}, "notes": ["Spin–orbit coupling is left out. Where an edge is made of the levels of In, other than s levels, it can change that carrier's mass severalfold, and the other values change with the mass.", "Masses are in electron masses, at the polar phonons' energy from each band edge, and α is the Fröhlich coupling. The model leaves out short-range forces, which can trap a carrier whatever its α.", "Here k is in the reciprocal vectors of the cell that is given.", "The remaining notes are on the crystal's structure and ground state.", "The gap in r²SCAN is typically 20 to 30% too narrow, by our tests."], "caution": "Some of these results are doubtful; see the notes after them.", "structure": {"cell": {"a": 6.57, "c": 17.694}, "sites": [["Sc", "3a", 0, 0, 0], ["In", "3a", 0, 0, 0.2049], ["In", "3a", 0, 0, 0.4971], ["In", "3a", 0, 0, 0.7025], ["S", "9b", 0.0022, 0.701, 0.0978], ["S", "9b", 0.0077, 0.3085, 0.5984]], "relaxed_in": "r²SCAN", "starting_structure": "a calculated one from the Alexandria database"}, "values": {"electron_frohlich_coupling": null, "electron_polaron_binding_meV": null, "electron_polaron_mass_m_e": null, "hole_frohlich_coupling": 1.57, "hole_polaron_binding_meV": 60, "hole_polaron_mass_m_e": 1.4, "mean_longitudinal_polar_phonon_meV": 38}, "ground_state": {"method": "r²SCAN", "program": "dft", "energy_above_hull_meV_per_atom": 38, "magnetic_order": "none"}, "notes_on_the_results": {"notes": ["ε∞ is 7.75 and ε₀ is 19.9, and 1/ε∞ − 1/ε₀, as a mean over directions, is 0.0783. The longitudinal polar modes that screen most lie between 22 and 45 meV.", "Electrons, at the zone-boundary point k = (0, 0, 1.5): the conductivity mass is 0.50, and α uses ⟨√m⟩² = 0.52. Summed over the polar modes, α is 1.09, and with a mean phonon of 38 meV the length √(ħ/2mω) is 13.9 Å. The polaron is bound by 41.8 meV, and its mass is 0.62. None of these numbers for the electrons counts as a value, since in r²SCAN another valley at Γ, or a flat stretch of the band, lies within 0.05 eV of their edge, and the model leaves that out.", "Holes, at a point near k = (0.17, 0.13, 0.07): the conductivity mass is 1.0, and α uses ⟨√m⟩² = 1.1. Summed over the polar modes, α is 1.57, and with a mean phonon of 38 meV the length √(ħ/2mω) is 9.6 Å. The polaron is bound by 60.5 meV, and its mass is 1.4."]}, "run_times": {"this_property": ["r²SCAN DFPT Γ-point phonons, permittivity and Born charges with their ground state (10 atoms, 4×4×4 k-mesh, further k-points of its own for the field's response): 3.1 min on 4 vCPUs (Intel Xeon Platinum 8488C).", "r²SCAN single point with band energies, 6 runs (10 atoms, 50 k-points): from 8 s (bands at 7 k-points) to 29 s (bands at 77 k-points) on 4 vCPUs (AMD EPYC), summing to 77 s.", "r²SCAN single point with band energies (10 atoms, 50 k-points, bands at 393 k-points): 21 s on 16 vCPUs (AMD EPYC).", "Together these used 23 vCPU-minutes."]}}